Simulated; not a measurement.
{"what": "the F 1s, Al 2p, Ta 4f and O 1s XPS lines at a defect", "defect": "F in place of O", "place": "2.1 Å from the electrode's outer plane at interface 1", "stack": "amorphous Al₂O₃ between TaN(001) electrodes with 4.8 more O per nm²", "series": ["XPS lines: Impurities in place of O at interface 1, in a stack of amorphous Al₂O₃ between TaN(001) electrodes with 4.8 more O per nm², by the element", "XPS lines: F in place of O at the interface, for amorphous Al₂O₃ between electrodes, by the electrode"], "model": "The clean cell has 327 atoms and an area of 126 Å², with sides of 11.2 and 11.2 Å. It repeats the electrode and the oxide with no vacuum, so it's a shorted capacitor with two interfaces, whose outer planes of metal are 19.5 Å apart. The electrode is 5 atomic planes of stoichiometric rock-salt TaN(001). It has r²SCAN's lattice. The oxide has 6 O atoms beyond its formula for each interface. So thin a glass lies partly in layers along the electrodes. In r²SCAN this glass's bands lie about 0.4 eV higher in its middle than near its faces, which a charged defect feels. The learned potential PET-MAD melted the oxide and cooled it over 19 ps to its bulk's density, with springs that kept the electrode whole and the layers from mixing. r²SCAN took the lowest of 3 such stacks, tried 28 local disturbances on it (none of the last round lowered it by over 0.06 eV), and relaxed its atoms and period. It is one model, and a real interface has many structures. A barrier comes from a straight line through the oxide's inner potentials, extended towards the metal, though in a glass they can bend. ", "method": "XPS binding energies by ΔSCF in VASP 6.6.1, with plane waves to 420 eV and PAW potentials, in the meta-GGA r²SCAN, the meta-GGA LAK and the GGA PBEsol, each self-consistent. A binding energy is the total energy with one core electron taken from one atom, less the ground state's, with the atoms held. The valence electrons relax about the hole. The hole is spherical and has no spin, and the other core electrons are frozen, so there are no multiplets, spin–orbit splittings, satellites or widths. The structures were relaxed beforehand in our DFT code's r²SCAN. The runs have the one k-point (¼, ¼, 0), 0.2 eV of Gaussian smearing and no spin. The electron goes to the Fermi level, so the cell stays neutral. The hole's periodic images are removed by this study's own model of a Gaussian charge between grounded plates, with the oxide's calculated optical permittivity. The metal's electrons screen the hole, partly on its own atom, whose gain is counted in the bands within about 1 eV of the Fermi level. Holes are made only in the metal and within about 5.5 Å of it, since in so small a cell a further one and its images can pull the oxide's conduction band down to the Fermi level. The defect has the lowest form that a search found near its site, from starts that were built by rule or proposed by learned potentials. It's named as it was built, and its bonds show what it became. Only a few of the added and near atoms have a hole. Most near ones were picked for a bond to an added atom or for the largest change of their potential in our DFT code, so they aren't typical. The Fermi level sets its charge. Its own images are removed by that model too, with the static permittivity and a charge that is fitted to the far atoms' levels. The PAW files are Al_GW, F, N, O and Ta_sv_GW. Where mixing didn't settle, a run went on by direct minimisation, and any error from FEXCP is that first try's.", "known_errors": "Against measurements, this study's HSE06 values (r²SCAN's at metals) were off on average by 0.32 eV (28.4%) in 55 shifts of atoms at interfaces or defects (with the right sign in 50 of the 51 of 0.3 eV or more), 0.33 eV (12.1%) in 16 shifts between layers (with the right sign in 16 of the 16 of 0.3 eV or more) and 0.42 eV (42% of a typical shift of 1 eV) in 38 lines counted from another element's or from a metal's Fermi level. Our marks are 25% with nine right signs in ten for each of the first two groups, and 0.5 eV for the third. By those, the first misses. Without GeO₂'s values, whose miss led us to change Ge's PAW file, the first group was 0.29 eV (26.6%) off, and the first misses. 49 more measured values have no calculated one. A measured peak's assignment to a bonding is itself often inferred, and some were measured on another shell, as Ga's and Ge's 3d. Of the shifts in the first two groups, O's 12 were 0.50 eV (32.1%) off. As a test of the frozen core, HSE06's shifts between gas molecules were set against all-electron ΔSCF in PySCF: F 1s was, on average over 9 shifts, 0.05 eV (3%) off, mostly too large; Al 2p was, on average over 2 shifts, 0.15 eV (12%) off; Ta 4f was, in one shift, 0.02 eV (1%) too small; O 1s was, on average over 15 shifts, 0.02 eV (1%) off. The oxide's binding energies include this model's interface dipole, and are probably too high: against 18 measurements, such stacks' barriers for electrons in our DFT code's HSE06 were 0.8 eV off on average (25%) with oxidised interfaces and 1.3 eV (42%) with stoichiometric ones, mostly too low. In r²SCAN, in two stacks on Ru, a 4 × 4 mesh of k-points lowered the metal's line by 0.12 to 0.13 eV, which can be most of a metal atom's shift, and six of the oxide's by up to 0.06 eV (6% of a shift of 1 eV). In four stacks, twice the area moved eight of the oxide's lines by −0.07 to +0.12 eV. It raised most those whose hole draws part of an electron into the oxide, as happens where the barrier is low. ", "notes": ["In r²SCAN this glass's bands lie about 0.4 eV higher in its middle than near its faces, which a charged defect feels. "], "conventions": "A shift is positive where the binding energy is higher, and counts from a layer's mean line in the clean stack: Al 2p and O 1s from that of the amorphous Al₂O₃ and Ta 4f from that of the electrode. A mean line is that of the layer's regular inner atoms, with their mean initial state and the mean screening of up to three of them. In the oxide they are those 3 to 5.5 Å from the metal, which screens them more than it would a thick film, and so unevenly that this zero is uncertain by a few tenths of an eV. A shift's initial-state part is that of the core's Kohn–Sham level in the ground state, and its final-state part is the rest, which comes from how the hole is screened. Each binding energy is calculated as a difference from the same line in a gas, and put on an absolute scale by the measured F 1s at 694.23 eV in HF (as given in Huang, J. Chem. Theory Comput., 20, 7990, 2024), Al 2p at 79.33 eV in Al(C₅H₇O₂)₃ (as given in Schaaf, Lawrence Berkeley Laboratory preprint LBL-4176, 1975, on an old scale that is probably about 0.2 eV low) and O 1s at 539.9 eV in H₂O (as given in Huang, J. Chem. Theory Comput., 20, 7990, 2024). A shift uses no measured value. Bader charges are our DFT code's, in r²SCAN, without the hole. Atoms keep their numbers in the clean stack. A depth counts from the plane that divides two layers, which an interface's own atoms can lie on either side of. Added atoms follow the last. A change is an atom's binding energy with the defect, less its own in the clean stack. Places in Å count from the defect's centre, with z across the layers.", "mean_lines_of_the_clean_stack": [{"line": "Ta 4f", "layer": "electrode", "inner_atoms": 13, "of_which_a_hole_counts_in_the_mean": 1, "shift_eV": "the zero", "Ta 4f binding energy from the Fermi level, less that of gaseous TaF₅ from the vacuum, eV": {"r²SCAN": -11.74, "LAK": -11.65, "PBEsol": -11.28}, "standard_deviation_of_their_initial_state_shifts_in_PBEsol_eV": 0.23}, {"line": "Al 2p", "layer": "amorphous Al₂O₃", "inner_atoms": 25, "of_which_a_hole_counts_in_the_mean": 3, "shift_eV": "the zero", "Al 2p binding energy from the Fermi level, eV": {"r²SCAN": 75.4, "LAK": 75.5, "PBEsol": 75.38}, "standard_deviation_of_their_initial_state_shifts_in_PBEsol_eV": 0.35, "part of the line that is screening by the other layers, in the continuum model, eV": -0.56}, {"line": "O 1s", "layer": "amorphous Al₂O₃", "inner_atoms": 34, "of_which_a_hole_counts_in_the_mean": 3, "shift_eV": "the zero", "O 1s binding energy from the Fermi level, eV": {"r²SCAN": 532.05, "LAK": 532.11, "PBEsol": 532.1}, "standard_deviation_of_their_initial_state_shifts_in_PBEsol_eV": 0.5, "part of the line that is screening by the other layers, in the continuum model, eV": -0.49}], "the_same_atoms_in_the_clean_stack": [{"atom": "Al217", "place": "3.9 Å into the amorphous Al₂O₃ from the electrode's outer plane at interface 1", "bonds_angstrom": {"O190": 1.877, "O143": 1.925, "O219": 1.938, "O254": 1.979, "O197": 1.988, "O304": 2.047}, "bader_charge": 2.6, "Al 2p shift, eV": {"r²SCAN": 0.22, "LAK": 0.26, "PBEsol": 0.17}, "parts_of_PBEsol's_shift_eV": {"initial_state": 0.27, "final_state": -0.1}, "Al 2p binding energy from the Fermi level, eV": {"r²SCAN": 75.63, "LAK": 75.75, "PBEsol": 75.55}, "its_gain_of_electrons_with_the_hole_in_r²SCAN": 0.0}, {"atom": "Ta128", "place": "in the electrode's outer plane at interface 1", "bonds_angstrom": {"O190": 1.971, "N127": 2.059, "N121": 2.06, "N120": 2.211, "N98": 2.295, "N108": 2.347}, "bader_charge": 2.4, "Ta 4f shift, eV": {"r²SCAN": 0.65, "LAK": 0.7, "PBEsol": 0.49}, "parts_of_PBEsol's_shift_eV": {"initial_state": 0.38, "final_state": 0.11}, "Ta 4f binding energy from the Fermi level, less that of gaseous TaF₅ from the vacuum, eV": {"r²SCAN": -11.09, "LAK": -10.95, "PBEsol": -10.79}}, {"atom": "O197", "place": "3.9 Å into the amorphous Al₂O₃ from the electrode's outer plane at interface 1", "bonds_angstrom": {"Al284": 1.776, "Al200": 1.805, "Al217": 1.988}, "bond_angles_degrees": [99, 119, 130], "bader_charge": -1.72, "O 1s shift, eV": {"r²SCAN": -0.38, "LAK": -0.38, "PBEsol": -0.35}, "parts_of_PBEsol's_shift_eV": {"initial_state": -0.13, "final_state": -0.22}, "O 1s binding energy from the Fermi level, eV": {"r²SCAN": 531.67, "LAK": 531.73, "PBEsol": 531.75}, "its_gain_of_electrons_with_the_hole_in_r²SCAN": 0.0}], "with_the_defect": [{"place": "2.1 Å into the amorphous Al₂O₃ from the electrode's outer plane at interface 1", "new_bonds_angstrom": {"Ta128–F328": 2.21, "Al217–F328": 1.91}, "atoms_with_a_hole": [{"atom": "F328", "which": "added", "place": "2.1 Å into the amorphous Al₂O₃ from the electrode's outer plane at interface 1", "bonds_angstrom": {"Al217": 1.908, "Ta128": 2.21}, "bond_angles_degrees": [173], "bader_charge": -0.89, "F 1s binding energy from the Fermi level, eV": {"r²SCAN": 686.34, "LAK": 686.54, "PBEsol": 686.24}, "its_gain_of_electrons_with_the_hole_in_r²SCAN": 0.0}, {"atom": "Al217", "which": "bonded to the added F", "place": "4.0 Å into the amorphous Al₂O₃ from the electrode's outer plane at interface 1", "bonds_angstrom": {"O143": 1.902, "F328": 1.908, "O219": 1.934, "O304": 1.947, "O254": 1.951, "O197": 1.967}, "bader_charge": 2.6, "Al 2p shift, eV": {"r²SCAN": 0.72, "LAK": 0.78, "PBEsol": 0.64}, "parts_of_PBEsol's_shift_eV": {"initial_state": 0.58, "final_state": 0.06}, "Al 2p binding energy from the Fermi level, eV": {"r²SCAN": 76.12, "LAK": 76.28, "PBEsol": 76.02}, "its_gain_of_electrons_with_the_hole_in_r²SCAN": 0.0, "change_eV": {"r²SCAN": 0.5, "LAK": 0.52, "PBEsol": 0.47}, "parts_of_PBEsol's_change_eV": {"initial_state": 0.31, "final_state": 0.16}}, {"atom": "Ta128", "which": "bonded to the added F", "place": "in the electrode's outer plane at interface 1", "bonds_angstrom": {"N127": 2.063, "N121": 2.078, "N98": 2.137, "N120": 2.205, "F328": 2.21, "N108": 2.32}, "bader_charge": 2.2, "Ta 4f shift, eV": {"r²SCAN": 0.43, "LAK": 0.45, "PBEsol": 0.33}, "parts_of_PBEsol's_shift_eV": {"initial_state": 0.3, "final_state": 0.03}, "Ta 4f binding energy from the Fermi level, less that of gaseous TaF₅ from the vacuum, eV": {"r²SCAN": -11.31, "LAK": -11.19, "PBEsol": -10.95}, "change_eV": {"r²SCAN": -0.22, "LAK": -0.24, "PBEsol": -0.16}, "parts_of_PBEsol's_change_eV": {"initial_state": -0.09, "final_state": -0.07}}, {"atom": "O197", "which": "2.6 Å from the defect's centre", "place": "3.8 Å into the amorphous Al₂O₃ from the electrode's outer plane at interface 1", "bonds_angstrom": {"Al284": 1.793, "Al200": 1.808, "Al217": 1.967}, "bond_angles_degrees": [109, 116, 127], "bader_charge": -1.72, "O 1s shift, eV": {"r²SCAN": -0.06, "LAK": -0.05, "PBEsol": -0.06}, "parts_of_PBEsol's_shift_eV": {"initial_state": 0.09, "final_state": -0.15}, "O 1s binding energy from the Fermi level, eV": {"r²SCAN": 531.98, "LAK": 532.06, "PBEsol": 532.04}, "its_gain_of_electrons_with_the_hole_in_r²SCAN": 0.0, "change_eV": {"r²SCAN": 0.31, "LAK": 0.33, "PBEsol": 0.3}, "parts_of_PBEsol's_change_eV": {"initial_state": 0.22, "final_state": 0.08}}], "near_atoms_angstrom": {"F328": [0.0, 0.0, 0.0], "Al217": [-0.12, 0.05, 1.9], "Ta128": [-0.11, 0.04, -2.21], "Al200": [2.28, 0.38, 0.01], "O197": [1.82, 0.31, 1.76], "O254": [0.03, -1.89, 1.83], "O318": [1.62, 2.22, -0.1], "O143": [-0.47, 1.92, 1.95], "O319": [2.35, -1.57, -0.04], "N120": [2.07, 0.26, -1.95], "N121": [-0.39, 2.08, -1.92], "O219": [-2.0, -0.36, 2.05], "N127": [-2.09, -0.53, -2.06], "O238": [-2.54, 1.65, -0.15], "Al303": [0.31, 3.02, 0.81], "N108": [0.4, -2.22, -2.21], "O192": [-1.72, -2.66, -0.03]}, "PBEsol's initial-state changes of the near atoms' lines, with no hole, eV": {"Al217 2p": 0.31, "Ta128 4f": -0.09, "Al200 2p": 0.24, "O197 1s": 0.22, "O254 1s": 0.12, "O318 1s": 0.07, "O143 1s": 0.09, "O319 1s": -0.15, "N120 1s": 0.13, "N121 1s": 0.05, "O219 1s": 0.1, "N127 1s": -0.01, "O238 1s": 0.01, "Al303 2p": 0.13, "N108 1s": 0.02, "O192 1s": 0.0}}], "agreement_of_the_functionals_on_the_changes": {"margin": 0.1, "all methods": {"on_each_atom's_sign": {"agree": 3, "disagree": 0}, "on_each_pair's_order": {"agree": 3, "disagree": 0}}, "LAK against r²SCAN": {"on_each_atom's_sign": {"agree": 3, "disagree": 0}, "on_each_pair's_order": {"agree": 3, "disagree": 0}, "mean_difference": 0.00667, "mean_absolute_difference_as_percent_of_the_mean_size": 5.8, "mean_absolute_difference_in_changes_between_atoms_as_percent_of_their_mean_size": 5.6}, "PBEsol against r²SCAN": {"on_each_atom's_sign": {"agree": 3, "disagree": 0}, "on_each_pair's_order": {"agree": 3, "disagree": 0}, "mean_difference": 0.00667, "mean_absolute_difference_as_percent_of_the_mean_size": 9.7, "mean_absolute_difference_in_changes_between_atoms_as_percent_of_their_mean_size": 12.5}}, "median minutes for one hole on 32 CPUs, with each functional starting from the last one's orbitals": {"PBEsol": 10.9, "r²SCAN": 6.9, "LAK": 6.1}, "run_times": ["single points of the ground state in VASP, in PBEsol, then r²SCAN, then LAK, 2 runs (327 atoms): 1,024 to 1,221 s each on 32 vCPUs (AMD EPYC, Intel Xeon).", "single points with a core hole in VASP, in PBEsol, then r²SCAN, then LAK, 14 runs (327 atoms): 842 to 3,644 s each on 32 vCPUs (AMD EPYC, Intel Xeon)."]}